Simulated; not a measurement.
{"reaction": "[SnF(OH)₃(H₂O)₂] + 2 H⁺ + 2 e⁻ ⇌ [SnF(OH)(H₂O)₂] + 2 H₂O", "what": "Reduction of Sn(IV) with 1 × fluoride, at a net charge of 0, to Sn(II), with a proton for each electron", "ligand": {"name": "fluoride", "as_a_neutral_molecule": "HF", "SMILES_without_its_movable_protons,_and_with_its_donors_numbered": "[F-:1]"}, "about": "An equilibrium in water at 25 °C and infinite dilution, of the sort that decides what wet etches, cleans and polishes dissolve and keep in solution. A complex here has one central atom, and is given in its lowest form found, with whatever number of bound waters that has. Ions and ligands are crossed to fill series, so many of these species would really precipitate, polymerise or react further, or form too slowly to be seen, and none of that is considered.", "series": ["Reduction of M(IV) with 1 × fluoride, at a net charge of 0, to M(II), with a proton for each electron", "Reduction of Sn(IV) with 1 × L, at a net charge of 0, to Sn(II), with a proton for each electron", "Reduction of Sn(IV) with n × fluoride, at a net charge of 0, to Sn(II), with a proton for each electron", "Reduction of Sn(IV) with 1 × fluoride, at a net charge of q, to Sn(II), with a proton for each electron"], "method": {"solvent": "There are two models of the water, both inside a continuum. The fuller one gives each solute 12 explicit outer waters, beyond any that are bound to its centre. The other has no outer waters. The continuum has no hydrogen bonds, and hydrates small or highly charged ions too weakly, so without outer waters a reaction that neutralises charge is often too favourable by many powers of ten.", "structures": "The learned potential OrbMol-v2, with a cheap continuum and corrections from DFT, searched the number of bound waters, the donors, the protons' places, the shape and the conformation. The lowest forms were then relaxed in B3LYP-D4 by PySCF, in C-PCM water with SMD's radii, with def2-SVP on H to F, def2-TZVP on heavier atoms (less the main groups' f functions), and diffuse functions on N, chalcogens and halogens. They were ranked by their free energy in ωB97M-V, the main method, less 8 kJ/mol for each bound water, which is our estimate of its gain from outer waters. The lowest was given outer waters, as were any close second and any likely form with one or two more bound waters, which may last only among outer ones. The lowest of those was then taken, by that method and the potential's vibrations, or by DFT's own where those were in doubt. It's used in every method. The model with no outer waters uses the form from which that cluster was begun, which needn't be its own lowest. Except under its clusters, a species is described below as it is with no outer waters.", "outer_waters": "The learned potential searched about 250 arrangements of the outer waters on that form, and B3LYP-D4 relaxed the whole of the likeliest cluster in which the solute keeps its protons and ligands. Its vibrations are from one-sided differences of DFT's forces, less the potential's estimate of their anharmonic error. A solute X has the chemical potential of X(H₂O)₁₂, less that of (H₂O)₁₂ at a twelfth of the liquid's concentration. One minimum so stands for the liquid's many arrangements. Bound waters may come off as it relaxes, which leaves more than 12 outer ones, and those further ones are subtracted at water's own chemical potential. The solute's conformation isn't searched again among the waters, so it may keep an inner hydrogen bond that they would really open. A free ligand, or an ion with only water's ligands, usually has the mean of two or three independent searches. Any CCSD(T) value with outer waters is ωB97M-V's, plus what CCSD(T) changes in the reaction without them, in which each proton is for this counted as H₃O⁺ less H₂O. There is none if a species has another form among the waters.", "free_energies": "All methods share the terms for nuclear motion: a rigid rotor with B3LYP-D4's unscaled harmonic vibrations, from differences of its forces, with Grimme's free-rotor entropy for modes under about 100 cm⁻¹. Small imaginary wavenumbers, which waters' nearly free turns often give, count as real. The terms include the spin's multiplicity and the symmetry number, which for a complex and its clusters is that of its donors on the nearest ideal polyhedron, halved if it's chiral and its ligand isn't. A linear complex has the whole molecule's, if that is larger. Other forms, conformers and orbital degeneracy aren't counted. Solutes are at 1 mol/L, and water is the pure liquid.", "energies": "Final energies are single points by PySCF, in the def2-TZVPD basis with density fitting, in SMD's continuum of water at 25 °C, with SMD18's radii for Br and I and at least 2 Å for each metal. Elements past Kr have def2's scalar-relativistic core potentials, and there is no other relativity, no spin–orbit coupling and no counterpoise correction. The second continuum is C-PCM, with 1.2 times the van der Waals radii (1.32 Å for H, and at least 2.4 Å for metals) and no surface tensions. The values in a vacuum are on the same structures. There most ions with two or more negative charges don't bind their last electrons, which only the basis holds in. CCSD(T) is a composite estimate of its basis limit in a vacuum, with ωB97M-V's solvation energy added: Hartree–Fock in quadruple zeta, MP2's correlation extrapolated from triple and quadruple zeta (both by PySCF), and Psi4's DLPNO-CCSD(T) less its local MP2 in triple zeta, with its normal cut-offs, but for a tight one on pairs and looser ones on triples. The bases are jun-cc-pV(n+d)Z for H, B to F and Al to Cl, cc-pwCVnZ for the d block, and aug-cc-pwCVnZ less its highest diffuse shell for the heavier p block, with core potentials from Cu on. The d block's outer cores and the heavier p block's d shells are correlated, and other cores are frozen. On 14 small reactions of ours, the local approximation was 0.014 eV (0.6% of their mean size) from canonical CCSD(T) on average, and at most 0.04 eV (3%), and bound every complex a little too weakly.", "water": "With outer waters, a water molecule's chemical potential is the step from (H₂O)₁₂ to (H₂O)₁₃, by the means of about 16 searches of each. Without them, it's that of one molecule in the continuum, at 55.34 mol/L.", "electrons": "The electron is at the standard hydrogen electrode, with H₂ gas at 1 bar calculated in the same method.", "properties": "Charges, spins and Wiberg's bond orders are of ωB97M-V's orbitals in SMD, in intrinsic atomic orbitals that are built on the free atoms' Hartree–Fock orbitals. The frontier levels are that calculation's too, where the lowest empty one is often a diffuse state, and the dipole is about the centre of mass.", "tests": "Of 464 species that were searched again with twice the starts, 13 came out over 14 kJ/mol lower with outer waters, which is 2.5 powers of ten in a constant, and 13 as much higher. The largest fall was 25 kJ/mol. Of 925 searches of outer waters on ions that had several, 1 ended over 25 kJ/mol above their middle one, or the lower of two. Such a stray is left out, but wouldn't be noticed in a complex with a ligand, which nearly always has only one. In 189 reactions with no outer waters, ωB97M-V/def2-QZVPPD was 2.9 kJ/mol from the main method on average (4.2% of their free energies' mean size). In 189 reactions with no outer waters, ωB97M-V by Psi4 was 0.9 kJ/mol from the main method on average (1.3% of their free energies' mean size).", "runs": "The runs below include those on rival forms, whose warnings needn't apply to the forms that are used."}, "results": [{"model": "with 12 outer waters", "equation": "[SnF(OH)₃(H₂O)₂] + 2 H⁺ + 2 e⁻ ⇌ [SnF(OH)(H₂O)₂] + 2 H₂O", "known_error": "Against 76 potentials that were measured, or follow from measured constants, ωB97M-V's values with 12 outer waters were 0.20 V off on average (34% of their mean size), with a mean error of +0.12. The other methods' average misses were: PBE0-D3(BJ) 0.19, r²SCAN-D4 0.31, CCSD(T) 0.08 (on 12). Between like-charged cases that differ only in the ion or the ligand, the 104 changes were off by 35% of their measured mean size, and 96% of the 83 of 0.2 V or more had the right sign. Within one oxidation state, the 46 changes were off by 14% of their measured mean size, and 100% of the 35 of 0.2 V or more had the right sign. The check of ωB97M-V, whose marks were 0.3 V, 50% and 85%, was passed. For the 4 with this case's charges, the mean error was +0.08. For the 4 with this ion, the mean error was −0.08. Too few have this ligand to give an error for those.", "scatter": "Independent searches of one solute's outer waters scatter by about 6 kJ/mol, which here is a standard deviation of about 0.04 in the value.", "standard potential against the hydrogen electrode, in V": {"ωB97M-V": 0.15, "PBE0-D3(BJ)": 0.23, "r²SCAN-D4": 0.06, "CCSD(T)": 0.1}, "agreement": "The 4 methods agree in sign, and span 0.17, or 113% of ωB97M-V's value. They share the structures and the model of the water, whose errors aren't in that spread."}, {"model": "with no outer waters", "equation": "[SnF(OH)₃(H₂O)₂] + 2 H⁺ + 2 e⁻ ⇌ [SnF(OH)(H₂O)₂] + 2 H₂O", "known_error": "Against 76 potentials that were measured, or follow from measured constants, ωB97M-V's values with no outer waters were 0.47 V off on average (83% of their mean size), with a mean error of +0.43. The other methods' average misses were: PBE0-D3(BJ) 0.36, r²SCAN-D4 0.27, LC-ωPBE-D3(BJ) 0.44, CCSD(T) 0.29 (on 12). Between like-charged cases that differ only in the ion or the ligand, the 104 changes were off by 29% of their measured mean size, and 99% of the 83 of 0.2 V or more had the right sign. Within one oxidation state, the 46 changes were off by 18% of their measured mean size, and 100% of the 35 of 0.2 V or more had the right sign. The check of ωB97M-V, whose marks were 0.3 V, 50% and 85%, was missed. For the 4 with this case's charges, the mean error was +0.25. For the 4 with this ion, the mean error was +0.70. Too few have this ligand to give an error for those.", "standard potential against the hydrogen electrode, in V": {"ωB97M-V": 0.3, "PBE0-D3(BJ)": 0.36, "r²SCAN-D4": 0.2, "LC-ωPBE-D3(BJ)": 0.21, "CCSD(T)": 0.25}, "agreement": "The 5 methods agree in sign, and span 0.16, or 53% of ωB97M-V's value. They share the structures and the model of the water, whose errors aren't in that spread.", "in_another_continuum": {"ωB97M-V in C-PCM": 0.3}}], "change_per_unit_of_pH_V": -0.059, "free_energy's_parts_kJ_per_mol, with H₂ as the reductant": {"ωB97M-V energy in a vacuum": -45.9, "ωB97M-V SMD solvation": -3.1, "B3LYP-D4 nuclear motion, with spin and symmetry": -8.7, "total with no outer waters": -57.6, "ωB97M-V change to the model with outer waters": 29.0, "total with 12 outer waters": -28.6}, "species": [{"species": "[SnF(OH)₃(H₂O)₂]", "spin": "singlet", "coordination_number": 6, "shape": "octahedral", "opposite_each_other": ["F and H₂O", "H₂O and OH", "OH and OH"], "bonds_to_the_centre": [{"donor": "F", "B3LYP-D4_lengths_Å": [2.007], "ωB97M-V_bond_orders": [0.47]}, {"donor": "OH", "B3LYP-D4_lengths_Å": [2.012, 2.012, 2.021], "ωB97M-V_bond_orders": [0.62, 0.62, 0.61]}, {"donor": "H₂O", "B3LYP-D4_lengths_Å": [2.265, 2.287], "ωB97M-V_bond_orders": [0.28, 0.27]}], "ωB97M-V_charges_e": {"Sn": 2.01, "F": -0.69, "OH, on average": -0.56, "H₂O, on average": 0.18}, "most_positive_proton": {"on": "O", "ωB97M-V_charge_e": 0.444, "B3LYP-D4_bond_length_Å": 0.973}, "ωB97M-V_levels_eV": {"highest filled": -10.972, "lowest empty": 0.178}, "ωB97M-V_dipole_D": 13.43, "ωB97M-V_SMD_solvation_energy_kJ_per_mol": -180.2, "CCSD_T1_diagnostic": 0.0141, "B3LYP-D4_zero_point_energy_kJ_per_mol": 233.1, "symmetry_number": 1, "searched": {"relaxations by the learned potential": 264, "constitutions ranked by DFT": 6, "forms that DFT began to relax": 10}, "other_forms": [{"form": "[SnF(OH)₃(H₂O)]", "spin": "singlet", "shape": "trigonal bipyramidal", "donors": {"F": 1, "OH": 3, "H₂O": 1}, "free_energy_above_it_with_no_outer_waters_kJ_per_mol": {"ωB97M-V": 13.4, "PBE0-D3(BJ)": 8.3, "r²SCAN-D4": 16.6, "LC-ωPBE-D3(BJ)": 8.9}}], "B3LYP-D4_harmonic_wavenumbers_cm⁻¹": "45 76 91 102 107 119 132 164 169 177 183 186 194 208 279 299 446 458 492 528 552 580 628 647 827 871 881 1561 1562 3722 3730 3781 3782 3790 3800 3805", "B3LYP-D4_atoms_Å": "Sn 0.000 0.000 0.000; F -1.703 -0.028 -1.062; O 0.810 -1.546 -1.018; O 0.797 1.549 -1.007; O -0.854 1.736 1.178; O 1.863 0.184 1.313; O -0.775 -0.972 1.583; H -0.698 -1.930 1.444; H 2.344 1.026 1.228; H 1.286 1.216 -1.777; H 1.687 -1.771 -0.668; H -0.375 2.579 1.096; H -0.971 1.579 2.131; H 1.710 0.050 2.265", "its_clusters_with_outer_waters": [{"hydrogen_bonds_given_to_the_outer_waters": 7, "hydrogen_bonds_taken_from_them": 6, "ωB97M-V_charge_on_them_e": 0.1, "B3LYP-D4_bonds_to_the_centre_Å": {"F": [2.012], "OH": [2.029, 2.042, 2.051], "H₂O": [2.181, 2.215]}, "ωB97M-V_chemical_potential_less_that_with_no_outer_waters_kJ_per_mol": -13.9}], "the_first_cluster's_B3LYP-D4_atoms_Å": "Sn 0.000 0.000 0.000; F -1.569 -0.068 -1.257; O 0.897 -1.634 -0.834; O 0.875 1.422 -1.190; O -1.059 1.644 0.967; O 1.726 0.374 1.336; O -0.908 -1.113 1.433; H -0.631 -2.049 1.332; H 2.558 0.475 0.791; H 1.848 1.381 -1.110; H 1.807 -1.478 -1.168; H -0.710 2.523 0.653; H -1.006 1.701 1.978; H 1.909 -0.291 2.086; O -0.466 -0.690 4.006; H -1.078 -1.210 4.549; H -0.707 -0.872 3.049; O 1.638 2.936 2.500; H 2.487 3.172 2.905; H 1.766 2.038 2.121; O 2.144 -1.183 3.363; H 1.247 -1.113 3.766; H 2.255 -2.134 3.137; O -0.112 -2.645 -3.125; H 0.195 -2.311 -2.239; H 0.072 -3.596 -3.113; O 1.829 -1.043 -4.339; H 1.399 -0.159 -4.234; H 1.137 -1.676 -4.033; O 3.381 -1.272 -2.144; H 2.897 -1.179 -3.011; H 3.982 -2.026 -2.244; O 3.606 0.808 -0.468; H 3.692 0.052 -1.101; H 4.485 1.201 -0.366; O 0.267 -3.685 0.825; H 0.996 -3.801 1.469; H 0.622 -3.048 0.157; O 0.516 1.336 -3.854; H 0.623 1.397 -2.866; H 0.920 2.144 -4.204; O -0.785 1.982 3.550; H -0.645 1.062 3.879; H 0.111 2.369 3.451; O 0.341 3.790 0.113; H 0.915 3.702 0.904; H 0.662 3.080 -0.493; O 2.396 -3.879 2.694; H 2.257 -4.486 3.438; H 3.251 -4.141 2.315"}, {"species": "[SnF(OH)(H₂O)₂]", "spin": "singlet", "coordination_number": 4, "shape": "seesaw", "opposite_each_other": ["H₂O and H₂O"], "bonds_to_the_centre": [{"donor": "F", "B3LYP-D4_lengths_Å": [2.065], "ωB97M-V_bond_orders": [0.48]}, {"donor": "OH", "B3LYP-D4_lengths_Å": [2.088], "ωB97M-V_bond_orders": [0.63]}, {"donor": "H₂O", "B3LYP-D4_lengths_Å": [2.58, 2.582], "ωB97M-V_bond_orders": [0.2, 0.2]}], "ωB97M-V_charges_e": {"Sn": 1.13, "F": -0.72, "OH": -0.62, "H₂O, on average": 0.11}, "most_positive_proton": {"on": "O", "ωB97M-V_charge_e": 0.424, "B3LYP-D4_bond_length_Å": 0.972}, "ωB97M-V_levels_eV": {"highest filled": -9.138, "lowest empty": 0.808}, "ωB97M-V_dipole_D": 8.21, "ωB97M-V_SMD_solvation_energy_kJ_per_mol": -121.7, "CCSD_T1_diagnostic": 0.0153, "B3LYP-D4_zero_point_energy_kJ_per_mol": 158.8, "symmetry_number": 1, "searched": {"relaxations by the learned potential": 264, "constitutions ranked by DFT": 11, "forms that DFT began to relax": 7}, "other_forms": [{"form": "[SnF(OH)(H₂O)]", "spin": "singlet", "shape": "trigonal pyramidal", "donors": {"F": 1, "OH": 1, "H₂O": 1}, "free_energy_above_it_with_no_outer_waters_kJ_per_mol": {"ωB97M-V": -7.0, "PBE0-D3(BJ)": -8.3, "r²SCAN-D4": -5.5, "LC-ωPBE-D3(BJ)": -9.7}}, {"form": "[SnF(OH)]", "spin": "singlet", "shape": "bent", "donors": {"F": 1, "OH": 1}, "free_energy_above_it_with_no_outer_waters_kJ_per_mol": {"ωB97M-V": 11.1, "PBE0-D3(BJ)": 8.5, "r²SCAN-D4": 17.1, "LC-ωPBE-D3(BJ)": 7.2}}], "B3LYP-D4_harmonic_wavenumbers_cm⁻¹": "47 70 78 109 120 136 140 180 184 192 364 370 421 438 444 462 737 1573 1574 3743 3744 3787 3822 3823", "B3LYP-D4_atoms_Å": "Sn 0.000 0.000 0.000; F -0.303 2.034 -0.195; O -1.384 0.046 1.564; O -2.071 0.003 -1.542; O 1.690 0.875 1.743; H -1.517 -0.836 1.945; H -2.299 -0.897 -1.829; H -2.854 0.315 -1.059; H 1.229 1.267 2.504; H 2.216 0.150 2.121", "forms_compared_with_outer_waters": {"about": "Each is from its own search, and as DFT left it. Their free energies are by ωB97M-V and the learned potential's vibrations, and are unsure by about 10 kJ/mol. ", "forms": [{"form": "[SnF(OH)(H₂O)₂]", "spin": "singlet", "shape": "seesaw", "donors": {"F": 1, "OH": 1, "H₂O": 2}, "free_energy_kJ_per_mol": 0}, {"form": "[SnF(OH)(H₂O)]", "spin": "singlet", "shape": "trigonal pyramidal", "donors": {"F": 1, "OH": 1, "H₂O": 1}, "free_energy_kJ_per_mol": 4}]}, "its_clusters_with_outer_waters": [{"hydrogen_bonds_given_to_the_outer_waters": 5, "hydrogen_bonds_taken_from_them": 5, "ωB97M-V_charge_on_them_e": -0.04, "B3LYP-D4_bonds_to_the_centre_Å": {"F": [2.122], "OH": [2.118], "H₂O": [2.498, 2.571]}, "ωB97M-V_chemical_potential_less_that_with_no_outer_waters_kJ_per_mol": -3.0}], "the_first_cluster's_B3LYP-D4_atoms_Å": "Sn 0.000 0.000 0.000; F -0.550 1.998 -0.454; O -0.971 0.286 1.861; O -2.364 -0.815 -0.599; O 1.908 1.187 1.092; H -1.423 -0.540 2.126; H -2.474 -1.236 -1.481; H -3.041 -0.090 -0.597; H 1.608 1.499 1.977; H 2.621 0.523 1.263; O -5.537 -0.617 -2.196; H -6.040 -1.244 -1.654; H -5.151 0.026 -1.555; O -2.772 -2.050 1.910; H -3.518 -1.527 2.280; H -2.701 -1.745 0.981; O -4.806 -0.358 2.879; H -4.854 -0.331 3.846; H -4.325 0.467 2.621; O 0.470 1.934 3.307; H 0.579 1.756 4.252; H -0.145 1.236 2.938; O 3.835 -0.730 1.462; H 3.584 -1.357 2.160; H 4.695 -0.383 1.746; O -2.452 2.581 -2.267; H -2.302 1.926 -2.989; H -1.710 2.424 -1.640; O -3.309 1.678 1.875; H -3.172 2.630 2.095; H -2.408 1.258 1.852; O -2.786 4.341 2.367; H -3.263 4.916 1.750; H -1.864 4.276 2.002; O -0.257 3.905 1.463; H 0.053 3.353 2.212; H -0.366 3.257 0.732; O -3.164 -1.578 -3.125; H -3.217 -2.442 -3.560; H -4.091 -1.335 -2.867; O -4.198 1.229 -0.646; H -3.646 1.799 -1.240; H -3.950 1.479 0.280; O -2.042 0.674 -4.250; H -1.092 0.514 -4.351; H -2.407 -0.175 -3.902"}], "run_times": ["a search by a learned potential (OrbMol-v2, with a cheap continuum), with single points by B3LYP-D4 in C-PCM water in PySCF, 3 runs (3 to 14 atoms): 18 to 90 s each on 8 vCPUs (AMD EPYC, Intel Xeon).", "relaxation of the likeliest forms by B3LYP-D4 in C-PCM water, in PySCF, 2 runs (14 atoms): 216 to 257 s each on 8 vCPUs (AMD EPYC, Intel Xeon).", "a search by a learned potential (OrbMol-v2, with a cheap continuum), with single points and forces by B3LYP-D4 in C-PCM water in PySCF, 2 runs (13 to 14 atoms): 112 to 113 s each on 8 vCPUs (AMD EPYC).", "relaxation of the likeliest forms by B3LYP-D4 in C-PCM water, in PySCF, 3 runs (3 to 13 atoms): 17 to 270 s each on 4 vCPUs (AMD EPYC).", "vibrations by B3LYP-D4 in C-PCM water, in PySCF, 6 runs (2 to 11 atoms): 5 to 308 s each on 4 vCPUs (AMD EPYC).", "def2-TZVPD single points in PySCF, in four functionals in SMD water, and in ωB97M-V also in C-PCM and a vacuum, 12 runs (2 to 14 atoms): 5 to 262 s each on 4 vCPUs (AMD EPYC, Intel Xeon).", "vibrations by B3LYP-D4 in C-PCM water, in PySCF (14 atoms): 151 s on 16 vCPUs (Intel Xeon).", "a search of outer waters by a learned potential (OrbMol-v2, with a cheap continuum), 4 runs (43 to 50 atoms): 584 to 865 s each on 32 vCPUs (AMD EPYC).", "relaxation with outer waters by B3LYP-D4 in C-PCM water, in PySCF, 4 runs (43 to 50 atoms): 470 to 1,103 s each on 16 vCPUs (AMD EPYC, Intel Xeon).", "vibrations with outer waters by B3LYP-D4 in C-PCM water, in PySCF, 3 runs (46 to 50 atoms): 1,380 to 1,708 s each on 32 vCPUs (AMD EPYC).", "def2-TZVPD single points in PySCF, in three functionals in SMD water, 4 runs (43 to 50 atoms): 535 to 969 s each on 16 vCPUs (AMD EPYC).", "a search for forms with more bound waters by a learned potential (OrbMol-v2, with a cheap continuum), with single points by B3LYP-D4 in C-PCM water in PySCF (13 atoms): 27 s on 8 vCPUs (Intel Xeon).", "relaxation by B3LYP-D4 in C-PCM water, in PySCF (2 atoms): 17 s on 4 vCPUs (AMD EPYC)."]}